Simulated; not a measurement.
{"formula": "MnZrTe3", "space_group": "P2_1/m", "property": "refractive index and optical absorption", "method": {"name": "r²SCAN+rVV10 by independent particles, moved to HSE06's gap, without excitons, local fields, phonons or spin–orbit coupling", "program": "dft", "known_error": "In our test on PbTe, whose gap spin–orbit coupling nearly closes, this method falsely made it a solar cell of 28% efficiency."}, "notes": ["In a magnet one shift for all transitions is crude, and those within an ion's own shell, which colour many such crystals, are missing. If p, d or f levels of Te form a band edge, spin–orbit coupling mixes them, which can brighten a weak or forbidden transition, though not one that parity forbids, and can shrink the spread between polarisations.", "Spin–orbit coupling, which is left out, may change the gap and this spectrum.", "HSE06 can hold up moments and open a false gap in a compound that is really a metal, as many with one d electron or a mixed valence are.", "The onsets share the error of HSE06's gap. In our tests on eight chalcogenides of divalent manganese, HSE06 missed the measured gap by 0.3 eV on average, and was about 1 eV too narrow in the one oxide.", "The remaining notes are on the crystal's structure and ground state.", "The ground state's band edges weren't searched for again with spin–orbit coupling, so its gap with that may be too wide. The ground state's two gaps alone don't show whether spin–orbit coupling has inverted the bands.", "r²SCAN+rVV10 can choose the wrong magnetic order, or give one to a crystal that really has none."], "caution": "Some of these results are doubtful; see the notes after them.", "values": {"refractive_index_at_long_wavelengths": 4.18, "electronic_permittivity": 17.5, "refractive_index_at_589_nm": 4.24, "refractive_index_at_589_nm_by_polarisation": {"at 42° from a": 3.89, "along b": 4.33, "at 36° from c": 4.49}, "birefringence_at_long_wavelengths": 0.369, "birefringence_at_589_nm": 0.603, "abbe_number": null, "onset_of_direct_absorption_at_1_per_μm_eV": 0.54, "onset_above_band_gap_eV": 0.09, "onset_of_direct_absorption_at_10_per_μm_eV": 1.26, "direct_absorption_at_589_nm_per_μm": 34, "efficiency_of_an_ideal_solar_cell_0.5_μm_thick_by_direct_absorption_percent": 11.9}, "structure": {"cell": {"a": 8.147, "b": 4.012, "c": 8.221, "beta": 96.16}, "sites": [["Mn", "2e", 0.1325, 0.25, 0.1629], ["Zr", "2e", 0.6196, 0.25, 0.2661], ["Te", "2e", 0.1133, 0.25, 0.8137], ["Te", "2e", 0.3201, 0.25, 0.4683], ["Te", "2e", 0.6234, 0.25, 0.8926]], "relaxed_in": "r²SCAN+rVV10", "starting_structure": "a calculated one from the Alexandria database"}, "ground_state": {"method": "r²SCAN+rVV10", "program": "dft", "energy_above_hull_meV_per_atom": 86, "magnetic_order": "antiferromagnetic"}, "notes_on_the_results": {"notes": ["Spin–orbit coupling takes much of r²SCAN+rVV10's gap, so this spectrum, which lacks it, may be far from the real one.", "Every transition is moved up by 0.25 eV, which makes the least direct gap 0.52 eV, as in HSE06. The band gap in HSE06 is 0.45 eV, and without phonons nothing is absorbed between the two.", "The transition across r²SCAN+rVV10's least direct gap is weak: its Kane energy 2|p|²/m is 0.08 eV, as a mean over polarisations. The first transition at that point whose mean Kane energy is 1 eV or more lies 1.43 eV higher.", "Some polarisation reaches 1 per μm at 0.52 eV, and at 0.74 eV all of them do, a spread of 0.22 eV. The first polarisation lies at 17° from c and the last at 41° from a, 72° apart.", "Up to 8 eV, the mean ε₂, smoothed by 0.1 eV, has a peak of 17 at 3.5 eV.", "Light of 589 nm lies above the direct gap, so the index there is the real part of a complex one, which we haven't tested and which can change fast with the wavelength. The mean index doesn't rise from 656 nm to 486, where it is 4.50 and 3.98, so it has no Abbe number.", "Sunlight (AM1.5G) offers 66.8 mA/cm² above the band gap of 0.45 eV, of which a film 500 nm thick on a mirror, with no reflection at its front, absorbs 64.4 by direct transitions. With only the radiative loss of a perfect absorber with that gap, a film's efficiency would be 11.9%.", "The remaining notes are on the crystal's structure and ground state.", "Calculated moments can open a gap as narrow as this crystal's in one that is really a metal, as r²SCAN's do in TaSe₂, though a real gap may also be wider."]}, "run_times": {"this_property": ["HSE06 single point with band energies, 3 runs (20 atoms, 12 k-points, spin-polarised): from 72 s to 85 s (both of those: bands at 6 k-points) on 16 vCPUs (AMD EPYC), summing to 4.0 min.", "PBEsol+U single point, 2 runs (20 atoms, 6 k-points, spin-polarised): 10 to 14 s each on 4 vCPUs (AMD EPYC).", "PBEsol+U search for the lowest filling of the orbitals (20 atoms, 6 k-points, spin-polarised, light settings): 22 s on 4 vCPUs (AMD EPYC).", "r²SCAN+rVV10 single point with independent-particle optics (20 atoms, 162 k-points, 286 bands, k·p interpolation between the k-points, spin-polarised): 3.6 min on 16 vCPUs (AMD EPYC).", "r²SCAN+rVV10 single point with independent-particle optics (20 atoms, 162 k-points, 1 k-point for the optics, 66 empty bands, spin-polarised): 87 s on 16 vCPUs (AMD EPYC).", "Together these used 2.5 vCPU-hours."]}}